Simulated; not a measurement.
{"formula": "LiMn2Cr3O8", "space_group": "R3m", "property": "band gap", "method": {"name": "HSE06, without phonons or spin–orbit coupling", "program": "dft", "known_error": "In our tests on 44 magnetic insulators of 3d metals, HSE06 missed the measured gap, mostly an edge of absorption, by 0.7 eV on average, and was usually too wide."}, "notes": ["The least direct gap is taken within one spin.", "Coordinates of k are in the reciprocal axes of the conventional cell.", "The remaining notes are on the crystal's structure and ground state.", "r²SCAN+U can choose the wrong magnetic order, or give one to a crystal that really has none."], "values": {"band_gap_eV": 2.33, "gap_type": "between opposite spins", "valence_top_at": "Γ", "conduction_bottom_at": "zone-boundary point k = (0, 0.5, 1)", "least_direct_gap_eV": 2.38, "least_direct_gap_at": "zone-boundary point k = (0, 0.5, 1)", "sizes_of_the_largest_moments_within_atomic_spheres_μB": {"Mn": 3.98, "Cr": 2.44}}, "structure": {"cell": {"a": 5.925, "c": 14.341}, "sites": [["Li", "3a", 0, 0, 0], ["Mn", "3a", 0, 0, 0.2558], ["Mn", "3a", 0, 0, 0.6314], ["Cr", "9b", 0.1684, 0.8316, 0.4628], ["O", "3a", 0, 0, 0.3944], ["O", "3a", 0, 0, 0.866], ["O", "9b", 0.1462, 0.8538, 0.7135], ["O", "9b", 0.1877, 0.8123, 0.2116]], "relaxed_in": "r²SCAN+U (U = 1.7 eV on Mn and 1 eV on Cr)", "starting_structure": "a calculated one from the Alexandria database"}, "ground_state": {"method": "r²SCAN+U", "program": "dft", "energy_above_hull_meV_per_atom": 7, "band_gap_eV": 1.12, "magnetic_order": "ferrimagnetic"}, "notes_on_the_results": {"notes": ["The valence top is in the minority spin, and the conduction bottom in the other."]}, "run_times": {"this_property": ["HSE06 single point (14 atoms, 4×4×4 k-mesh, spin-polarised): 24 s on 16 vCPUs (Intel Xeon)."]}}